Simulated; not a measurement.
{"formula": "BaCu2As2", "space_group": "P4/nmm", "property": "electric field gradients and quadrupole couplings", "method": {"name": "r²SCAN", "program": "dft", "known_error": "In our tests on 74 crystals, 83 quadrupole couplings of various elements lay typically 10% from the measured ones, and within 25% four times in five, though small ones can be far off."}, "notes": ["The gradients are for atoms at rest. Vzz is the tensor's principal value of largest size. A coupling is the size of eQVzz/h, for the isotope's tabulated quadrupole moment Q (Stone, IAEA, INDC(NDS)-0833, 2021). A site's number counts its element's sites in the structure's order."], "caution": "Some of these results are doubtful; see the notes after them.", "structure": {"origin_choice": 2, "cell": {"a": 4.439, "c": 10.106}, "sites": [["Ba", "2c", 0.25, 0.25, 0.2455], ["Cu", "2a", 0.75, 0.25, 0], ["Cu", "2c", 0.25, 0.25, 0.6173], ["As", "2b", 0.75, 0.25, 0.5], ["As", "2c", 0.25, 0.25, 0.8732]], "relaxed_in": "r²SCAN", "starting_structure": "a calculated one from the Alexandria database"}, "values": {"sites": {"Ba": {"Vzz_1e21_V_per_m2": 1.62, "asymmetry": 0.0, "isotope": "137Ba", "quadrupole_coupling_size_MHz": 9.24, "highest_NQR_line_MHz": 4.62}, "Cu1": {"Vzz_1e21_V_per_m2": 1.16, "asymmetry": 0.0, "Vzz_axis": "along c", "isotope": "63Cu", "quadrupole_coupling_size_MHz": 6.17, "highest_NQR_line_MHz": 3.08}, "Cu2": {"Vzz_1e21_V_per_m2": -1.5, "asymmetry": 0.0, "Vzz_axis": "along c (towards a neighbouring As)", "isotope": "63Cu", "quadrupole_coupling_size_MHz": 7.96, "highest_NQR_line_MHz": 3.98}, "As1": {"Vzz_1e21_V_per_m2": -20.7, "asymmetry": 0.0, "isotope": "75As", "quadrupole_coupling_size_MHz": 156, "highest_NQR_line_MHz": 78.0}, "As2": {"Vzz_1e21_V_per_m2": 3.68, "asymmetry": 0.0, "isotope": "75As", "quadrupole_coupling_size_MHz": 27.7, "highest_NQR_line_MHz": 13.8}}}, "ground_state": {"method": "r²SCAN", "program": "dft", "energy_above_hull_meV_per_atom": 18, "magnetic_order": "none"}, "notes_on_the_results": {"notes": ["At Cu2, a coarser mesh of k-points changes the gradient by 7%.", "By Löwdin's projections, Cu1's d orbitals hold 9.75 electrons, and dxy + dx²−y² − (dxz + dyz)/2 − dz² is +0.01, with z along the axis of Vzz; Cu2's d orbitals hold 9.69 electrons, and dxy + dx²−y² − (dxz + dyz)/2 − dz² is −0.04, with z along the axis of Vzz. These counts move charge from anions to cations, so they compare only between sites with like neighbours, and to about 0.03 electron. A positive imbalance makes Vzz more positive, but uneven p orbitals, which aren't counted, often outweigh it.", "At Ba, As1 and As2, a coarser mesh of k-points may change the gradient by up to a quarter, or by 0.04 × 10²¹ V/m² where it is small.", "The remaining notes are on the crystal's structure and ground state.", "Another structure of this formula, one from the Materials Project in space group I4/mmm, lies 10 meV per atom below the crystal."]}, "run_times": {"this_property": ["r²SCAN single point with electric field gradients, 2 runs (10 atoms): 15 s (1,960 k-points) and 33 s (968 k-points) on 16 vCPUs.", "r²SCAN single point (10 atoms, 432 k-points): 49 s on 4 vCPUs (Intel Xeon).", "Together these used 16 vCPU-minutes."]}}